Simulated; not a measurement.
{"formula": "ZrTe2", "space_group": "P-3m1", "property": "electron–phonon coupling and superconductivity", "method": {"name": "Harmonic phonons and their coupling to the electrons by linear response in PBEsol, with spin–orbit coupling, and then the isotropic Eliashberg equations, with an assumed μ* of 0.13, the conventional value (arXiv:cond-mat/9604124), which we take at the phonons' root mean square energy", "program": "dft", "known_error": "In our tests on 11 heavy superconductors it gave 0.4 to 3.4 times the measured transition temperatures, and typically 0.8 times."}, "notes": ["The mesh of phonons stands for a supercell 12 Å wide. The electrons' smearing of 0.4 eV, with which the phonons were calculated, can hide a weak charge-density wave. For the sums over the Fermi surface, the phonons and their coupling were interpolated onto a much denser mesh.", "A transition temperature of zero means that none was found down to 0.1 K.", "Our own script gets the gap at 0 K, which is Δ and not 2Δ, from the isotropic transition by Mitrović's fit, the coherence length from that gap, and the penetration depth from λ and the plasma energy, as means over directions for a crystal without defects.", "It's in PBEsol since the DFT code's linear response in r²SCAN doesn't take spin–orbit coupling."], "caution": "Some of these results are doubtful; see the notes after them.", "structure": {"cell": {"a": 3.991, "c": 6.723}, "sites": [["Zr", "1a", 0, 0, 0], ["Te", "2d", "1/3", "2/3", 0.2631]], "relaxed_in": "r²SCAN+rVV10", "starting_structure": "a calculated one from the Materials Project"}, "values": {"electron_phonon_coupling_lambda": 0.38, "lambda_by_the_element_that_moves": {"Zr": 0.13, "Te": 0.24}, "three_lowest_branches_share_of_lambda_percent": 29, "most_strongly_coupled_share_of_the_zone_that_gives_half_of_lambda_percent": 20, "superconducting_temperature_K": 0.13, "superconducting_temperature_at_other_mu_star_K": {"0.10": 0.36, "0.16": 0}, "superconducting_temperature_anisotropic_K": 0.18, "superconducting_temperature_by_mcmillans_formula_K": 0.15, "superconducting_temperature_by_allen_and_dynes_formula_K": 0.16, "superconducting_gap_meV": 0.019, "london_penetration_depth_nm": 78, "coherence_length_nm": 3900, "sommerfeld_coefficient_with_phonon_enhancement_mJ_per_K2_per_mol_of_formula_units": 3.8, "states_of_both_spins_at_fermi_level_per_eV_per_atom": 0.4, "plasma_energy_eV": 3.0, "root_mean_square_fermi_speed_1e6_m_per_s": 0.5, "coupling_weighted_logarithmic_mean_phonon_energy_meV": 12, "coupling_weighted_root_mean_square_phonon_energy_meV": 14, "lambda_times_mean_square_phonon_energy_meV2": 78, "phonon_energy_below_which_half_of_lambda_lies_meV": 14, "highest_phonon_energy_meV": 28}, "ground_state": {"method": "r²SCAN+rVV10", "program": "dft", "energy_above_hull_meV_per_atom": 0, "magnetic_order": "none"}, "notes_on_the_results": {"notes": ["The values aren't for the structure given, but for the one to which it relaxes again in PBEsol without dispersion forces or spin–orbit coupling, where its volume is 7.7% smaller.", "The density of states is averaged over much less than 0.1 eV, and a mean over that range differs from it.", "The anisotropic transition temperature is from equations that let the gap vary over the Fermi surface, and follow the density of states away from the Fermi level. At a quarter of that temperature, the middle 90% of the states at the Fermi level have gaps of 0.018 to 0.036 meV, a spread of 68% of their mean. With a transition under 1 K, that spread is unsure, and isn't among the values.", "With an eighth of the points on the mesh for the Fermi surface, λ comes out 6% lower, and the transition 0.1 K lower. That is usually mostly the coarser mesh's own error, and no error bar. The full mesh's density of states is within 3% of the converged one. The phonons' own mesh wasn't refined. At q = (0.5, 0, 0) and q = (0.5, 0, 0.5) in the reciprocal axes of the cell that is given, where a distortion would double the primitive cell, the phonons are merely interpolated, so an instability there could be missed.", "The remaining notes are on the crystal's structure and ground state.", "Spin–orbit coupling takes the ground state's density of states at the Fermi level from 0.20 to 0.26 per eV per atom."]}, "run_times": {"this_property": ["PBEsol single point (3 atoms, 144 k-points): 4 s on 4 vCPUs (AMD EPYC).", "PBEsol relaxation (3 atoms, 450 k-points, 7 steps): 8 s on 4 vCPUs (AMD EPYC).", "PBEsol relaxation (3 atoms, 2,890 k-points, 6 steps): 13 s on 16 vCPUs (AMD EPYC).", "PBEsol+SOC DFPT electron–phonon coupling with its ground state, Boltzmann resistivity and Eliashberg equations (3 atoms, 486 k-points, 18-point q-mesh, 18,000-point fine k- and q-mesh): 19 min on 60 vCPUs (Intel Xeon).", "Together these used 19 vCPU-hours."]}}